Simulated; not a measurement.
{"material": "amorphous SiO₂/largely crystalline HfO₂ with an oxide layer of 75% Sn and 25% Nb", "family": "dipole layers between amorphous silica and largely crystalline hafnia", "design": {"dopant": "Sn", "codopant": "Nb", "share": 25}, "added_cations_1e14_per_cm2": {"Nb": 1.81, "Sn": 5.44}, "method": "Learned potentials made this structure. NEP89 quenched the two films, and PET-MAD relaxed them, and then, with every mass set to 25 u, melted the middle of the stack at 5000 K, held it at 3200 K for 4.5 ps, cooled it to 1400 K in 9 ps and then to 100 K, and relaxed it. r²SCAN at 500 eV (PAW, Γ point, dipole correction) then relaxed it for up to 12 steps, towards 0.12 eV/Å. Atoms tagged 0 stayed where the potentials put them, and those tagged 2 moved as one body. The undoped stacks' and crystalline oxides' values were calculated beforehand in the DFT code, with the same PAW files. A threshold shift is the vacuum step of a blank, which is the same stack with a layer of HfO₂, less this stack's.", "check_against_measurements": "This method missed its check: for six elements, differences between mean shifts were 0.32 V off, where 0.25 was allowed and predicting no change gives 0.44. That supports a large change's direction, and not its size. The other quantities are unchecked. No measured shift was compared for Nb. No measured shift was compared for Sn.", "limits": "There is no silicon channel, gate metal or fixed charge, and the layer was put at the interface by hand. The potentials have no explicit long-range electrostatics. PET-MAD's energies favour large dipoles more than r²SCAN's do, so it probably exaggerates differences between layers. The slab's free faces can set its gap. The melt's height is fixed by an assumed volume for each oxide, which the added thickness mostly repeats.", "note": "This is one small glass. Its step scatters from glass to glass by 0.6 to 1.2 V, depending on the layer, so only the mean of many is a prediction. A state's shares are as the DFT code divides it among the atoms, and another division would give other shares.", "zero_of_the_shifts": "The blank only adds HfO₂ to HfO₂, which should shift nothing, yet its vacuum step lies 0.26 ± 0.05 V from that of the stack with no layer, for an unknown cause. So the zero of these shifts is unsure by about that much, and those from the blank were mostly more negative than the measured ones. This layer's mean shift is negative from the blank and positive from the stack with no layer, so the calculation doesn't show which way it moves a threshold.", "threshold_shift_of_all_cells_V": {"mean": -0.129, "standard_error": 0.076, "cells": 112, "mean_from_the_stack_with_no_layer": 0.129}, "r2SCAN": {"vacuum_step_hafnia_less_silica_eV": -2.612, "slab_gap_eV": 2.785, "highest_filled_state_shares": {"O": 0.96, "Si": 0.03, "Hf": 0.0, "Sn": 0.01, "Nb": 0.0}, "lowest_empty_state_shares": {"O": 0.59, "Si": 0.02, "Hf": 0.05, "Sn": 0.33, "Nb": 0.01}, "threshold_shift_V": 1.646, "largest_force_left_eV_per_angstrom": 0.063, "dopants": {"Nb": {"effective_coordination_number": 4.22, "oxygen_bond_angstrom": 1.879, "share_of_its_oxygens_on_Si": 0.22, "share_of_its_oxygens_on_Hf": 0.67}, "Sn": {"effective_coordination_number": 4.54, "oxygen_bond_angstrom": 1.998, "share_of_its_oxygens_on_Si": 0.41, "share_of_its_oxygens_on_Hf": 0.41}}, "Si_O_Si_bridges": 43, "oxygens_on_one_Si": 10, "O_O_bonds": 0}, "HSE06_on_that_structure": {"vacuum_step_hafnia_less_silica_eV": -2.727, "slab_gap_eV": 3.944}, "structure_from_the_learned_potentials": {"cell_angstrom": [10.5, 10.5, 29.0], "elements": "O Si Si Si O O O Si O O O O O O O Si O O Si Si O O Si O O Si O O Si O Si O Si O Si O O O Si O O O O O Si Si O O O Si O O O O Si O O Si O O O O O Si O Si O Si Si Si O O O O Hf O O O Hf Hf O Hf O Hf Hf O O Hf O O O O Hf O O O O Hf Hf O O O Hf O O Hf O O O O Hf O Hf Hf O O Hf Hf Hf O O O O O O O O O Hf O O Hf Hf Hf Hf O O O O Hf O O O O O O O Sn O O Sn O O Sn O Sn O O Nb Sn O O Sn Nb O O O O O", "tags": "0001010110010101001110110111000101111000000100001001010101111010110001011212121111122222121211121222222211212221121212112122121111212212112221111111111111111111111111111", "positions_angstrom": [[7.743, 0.365, 5.344], [9.655, 6.299, 7.963], [7.18, 1.645, 6.219], [8.434, 6.823, 10.85], [1.966, 5.513, 5.546], [2.812, 4.073, 9.444], [10.245, 7.582, 7.178], [2.563, 9.567, 10.07], [2.319, 0.67, 10.462], [6.762, 8.245, 5.15], [7.498, 1.3, 7.797], [10.195, 0.695, 10.676], [8.402, 5.485, 7.312], [6.294, 9.104, 12.225], [0.429, 5.288, 7.884], [9.826, 0.6, 12.261], [3.124, 0.401, 6.57], [3.268, 7.054, 7.308], [1.24, 8.895, 12.447], [1.899, 4.002, 10.743], [6.962, 6.19, 10.836], [9.973, 4.476, 5.593], [5.415, 5.682, 10.868], [4.503, 8.226, 13.981], [5.882, 6.712, 7.137], [0.368, 5.976, 12.313], [8.512, 8.388, 11.212], [7.19, 10.178, 9.9], [1.796, 0.036, 7.44], [5.55, 1.588, 6.02], [4.544, 6.226, 7.895], [1.394, 8.73, 10.837], [3.195, 3.532, 7.987], [9.207, 6.659, 9.444], [1.594, 5.583, 14.787], [10.398, 1.86, 13.15], [1.908, 5.357, 17.874], [1.057, 1.199, 8.335], [6.973, 10.341, 8.346], [4.412, 6.795, 5.01], [4.245, 4.676, 7.513], [9.366, 8.758, 5.158], [4.045, 2.17, 8.096], [5.312, 4.061, 10.868], [7.913, 9.271, 5.739], [8.308, 4.665, 5.915], [7.144, 5.593, 5.111], [2.264, 9.379, 8.486], [8.208, 6.996, 15.778], [2.872, 6.86, 5.731], [5.365, 10.351, 7.988], [4.735, 6.319, 9.513], [7.734, 9.245, 7.387], [4.007, 9.16, 10.603], [6.051, 6.814, 5.525], [0.755, 2.93, 10.361], [7.751, 3.126, 5.889], [7.516, 9.661, 11.407], [10.442, 9.747, 12.87], [2.484, 9.669, 13.086], [0.921, 7.369, 12.936], [1.903, 3.441, 6.975], [9.306, 6.02, 11.971], [0.908, 4.65, 6.452], [1.231, 5.438, 11.068], [4.489, 6.646, 13.821], [0.64, 10.018, 6.469], [0.274, 8.526, 5.978], [4.538, 0.976, 7.138], [0.948, 1.389, 9.94], [1.712, 7.989, 5.34], [8.225, 0.394, 12.226], [6.172, 7.482, 17.864], [2.14, 5.826, 22.168], [9.536, 1.661, 19.743], [10.113, 2.331, 21.962], [7.653, 9.891, 17.283], [2.141, 9.327, 22.171], [4.289, 2.73, 19.851], [5.412, 5.947, 19.634], [8.062, 1.347, 15.055], [7.465, 8.554, 19.072], [0.778, 6.698, 15.656], [3.607, 9.326, 23.569], [6.271, 0.583, 22.467], [7.386, 2.334, 22.17], [4.858, 5.832, 21.985], [6.271, 7.581, 22.467], [5.91, 2.107, 18.883], [4.902, 0.58, 23.942], [3.638, 4.6, 20.008], [7.717, 4.083, 23.986], [10.45, 9.154, 19.726], [9.765, 5.042, 17.945], [0.764, 4.581, 20.292], [7.384, 9.332, 22.172], [6.231, 7.637, 20.438], [3.606, 2.325, 23.569], [8.863, 2.331, 23.55], [10.156, 7.581, 23.916], [7.715, 0.584, 23.984], [10.112, 5.83, 21.962], [3.606, 5.826, 23.567], [4.858, 9.331, 21.986], [0.95, 7.426, 20.353], [6.073, 0.54, 17.647], [2.458, 7.575, 23.985], [0.736, 0.563, 20.379], [2.459, 4.076, 23.985], [4.902, 7.577, 23.942], [1.027, 0.576, 22.45], [5.484, 4.888, 17.876], [9.374, 5.621, 19.994], [1.027, 4.076, 22.447], [3.467, 0.84, 20.02], [2.458, 0.576, 23.99], [7.242, 3.698, 18.526], [8.863, 5.83, 23.549], [2.185, 5.906, 19.726], [7.551, 5.675, 19.103], [10.157, 4.078, 23.918], [8.718, 3.563, 19.975], [10.154, 0.581, 23.917], [4.902, 4.08, 23.943], [3.754, 7.277, 19.695], [4.859, 2.333, 21.986], [5.784, 9.876, 19.305], [6.031, 4.049, 20.353], [3.961, 9.301, 19.966], [5.544, 5.952, 14.838], [2.141, 2.325, 22.171], [1.949, 0.795, 18.427], [1.026, 7.577, 22.447], [8.862, 9.33, 23.55], [9.214, 0.707, 16.526], [7.386, 5.831, 22.17], [9.887, 9.524, 15.561], [8.913, 7.646, 20.186], [7.717, 7.58, 23.984], [6.271, 4.082, 22.468], [10.112, 9.331, 21.962], [1.63, 4.176, 15.678], [2.135, 9.357, 18.997], [10.217, 2.641, 16.116], [3.205, 2.553, 18.018], [10.451, 0.192, 18.131], [0.652, 2.531, 18.689], [1.094, 2.374, 14.616], [4.928, 1.018, 12.569], [0.628, 4.98, 13.599], [6.51, 6.082, 16.494], [2.711, 3.48, 12.037], [5.976, 3.622, 13.501], [4.421, 9.592, 12.512], [4.132, 0.126, 17.284], [4.57, 2.887, 12.303], [4.7, 6.202, 12.255], [8.29, 1.92, 17.998], [9.798, 7.8, 16.161], [3.652, 1.763, 16.149], [5.624, 1.957, 16.128], [1.746, 1.097, 16.268], [6.952, 2.905, 14.956], [0.664, 3.987, 17.484], [3.036, 6.012, 14.305], [3.108, 2.374, 14.346], [8.63, 10.306, 19.872], [9.744, 8.108, 17.975], [7.465, 4.22, 16.385]]}, "structure_after_r2SCAN": {"cell_angstrom": [10.5, 10.5, 29.0], "elements": "O Si Si Si O O O Si O O O O O O O Si O O Si Si O O Si O O Si O O Si O Si O Si O Si O O O Si O O O O O Si Si O O O Si O O O O Si O O Si O O O O O Si O Si O Si Si Si O O O O Hf O O O Hf Hf O Hf O Hf Hf O O Hf O O O O Hf O O O O Hf Hf O O O Hf O O Hf O O O O Hf O Hf Hf O O Hf Hf Hf O O O O O O O O O Hf O O Hf Hf Hf Hf O O O O Hf O O O O O O O Sn O O Sn O O Sn O Sn O O Nb Sn O O Sn Nb O O O O O", "tags": "0001010110010101001110110111000101111000000100001001010101111010110001011212121111122222121211121222222211212221121212112122121111212212112221111111111111111111111111111", "positions_angstrom": [[7.743, 0.365, 5.344], [9.655, 6.299, 7.963], [7.18, 1.645, 6.219], [8.446, 6.799, 10.849], [1.966, 5.513, 5.546], [2.827, 4.012, 9.471], [10.245, 7.582, 7.178], [2.531, 9.534, 10.068], [2.301, 0.633, 10.473], [6.762, 8.245, 5.15], [7.498, 1.3, 7.797], [10.171, 0.626, 10.62], [8.402, 5.485, 7.312], [6.261, 9.021, 12.29], [0.429, 5.288, 7.884], [9.778, 0.51, 12.191], [3.124, 0.401, 6.57], [3.268, 7.054, 7.308], [1.218, 8.861, 12.462], [1.928, 3.949, 10.781], [6.991, 6.126, 10.865], [9.973, 4.476, 5.593], [5.457, 5.59, 10.835], [4.247, 8.024, 13.878], [5.882, 6.712, 7.137], [0.42, 5.958, 12.312], [8.463, 8.367, 11.2], [7.108, 10.139, 9.91], [1.796, 0.036, 7.44], [5.55, 1.588, 6.02], [4.544, 6.226, 7.895], [1.37, 8.702, 10.853], [3.195, 3.532, 7.987], [9.215, 6.655, 9.446], [1.62, 5.174, 14.743], [10.389, 1.747, 13.088], [1.977, 4.689, 17.772], [1.057, 1.199, 8.335], [6.973, 10.341, 8.346], [4.412, 6.795, 5.01], [4.245, 4.676, 7.513], [9.366, 8.758, 5.158], [4.045, 2.17, 8.096], [5.425, 3.955, 10.827], [7.913, 9.271, 5.739], [8.308, 4.665, 5.915], [7.144, 5.593, 5.111], [2.264, 9.379, 8.486], [8.262, 6.293, 15.739], [2.872, 6.86, 5.731], [5.365, 10.351, 7.988], [4.77, 6.266, 9.512], [7.734, 9.245, 7.387], [3.965, 9.082, 10.596], [6.051, 6.814, 5.525], [0.767, 2.884, 10.427], [7.751, 3.126, 5.889], [7.439, 9.605, 11.404], [10.383, 9.673, 12.856], [2.427, 9.737, 13.076], [1.001, 7.329, 12.97], [1.903, 3.441, 6.975], [9.361, 6.052, 11.966], [0.908, 4.65, 6.452], [1.301, 5.407, 11.083], [4.422, 6.441, 13.767], [0.64, 10.018, 6.469], [0.274, 8.526, 5.978], [4.538, 0.976, 7.138], [0.938, 1.36, 9.939], [1.712, 7.989, 5.34], [8.173, 0.357, 12.178], [6.183, 6.869, 17.781], [2.081, 5.221, 22.053], [9.512, 1.065, 19.615], [10.054, 1.726, 21.846], [7.657, 9.28, 17.169], [2.082, 8.722, 22.056], [4.246, 2.13, 19.728], [5.382, 5.359, 19.497], [8.133, 0.823, 14.933], [7.454, 7.953, 18.978], [0.897, 6.258, 15.734], [3.547, 8.72, 23.453], [6.212, -0.023, 22.351], [7.327, 1.728, 22.054], [4.799, 5.226, 21.869], [6.212, 6.975, 22.352], [5.853, 1.542, 18.735], [4.842, -0.026, 23.826], [3.598, 3.988, 19.921], [7.657, 3.477, 23.87], [10.43, 8.553, 19.625], [9.796, 4.49, 17.845], [0.732, 3.982, 20.188], [7.324, 8.727, 22.056], [6.186, 7.038, 20.328], [3.547, 1.72, 23.453], [8.804, 1.725, 23.434], [10.096, 6.976, 23.801], [7.656, -0.022, 23.869], [10.052, 5.225, 21.846], [3.546, 5.22, 23.451], [4.799, 8.726, 21.87], [0.91, 6.808, 20.239], [6.106, -0.065, 17.565], [2.399, 6.97, 23.87], [0.702, -0.035, 20.274], [2.399, 3.47, 23.869], [4.842, 6.972, 23.827], [0.967, -0.029, 22.334], [5.432, 4.314, 17.733], [9.334, 5.023, 19.877], [0.967, 3.47, 22.332], [3.435, 0.234, 19.93], [2.399, -0.03, 23.874], [7.203, 3.094, 18.397], [8.804, 5.224, 23.434], [2.165, 5.297, 19.615], [7.524, 5.055, 18.988], [10.097, 3.472, 23.802], [8.687, 2.953, 19.838], [10.094, -0.025, 23.802], [4.842, 3.474, 23.828], [3.72, 6.683, 19.553], [4.8, 1.727, 21.87], [5.812, 9.313, 19.244], [5.989, 3.454, 20.23], [3.949, 8.716, 19.805], [5.6, 5.913, 14.73], [2.082, 1.719, 22.056], [1.911, 0.194, 18.322], [0.966, 6.972, 22.332], [8.803, 8.725, 23.434], [9.205, 0.078, 16.408], [7.326, 5.226, 22.055], [9.838, 8.903, 15.437], [8.873, 7.038, 20.105], [7.657, 6.975, 23.868], [6.212, 3.476, 22.352], [10.052, 8.725, 21.846], [1.511, 3.697, 15.498], [2.088, 8.758, 18.894], [10.284, 2.014, 16.09], [3.182, 1.946, 17.894], [10.422, -0.385, 18.024], [0.647, 1.939, 18.609], [1.149, 1.799, 14.572], [4.992, 0.898, 12.458], [0.591, 4.892, 13.528], [6.492, 5.493, 16.367], [2.771, 3.406, 12.065], [5.897, 3.371, 13.619], [4.366, 9.481, 12.492], [4.144, -0.514, 17.266], [4.624, 2.771, 12.198], [4.672, 6.028, 12.206], [8.218, 1.283, 17.879], [9.798, 7.2, 16.1], [3.667, 1.083, 16.071], [5.645, 1.211, 15.937], [1.768, 0.409, 16.156], [6.918, 2.284, 14.794], [0.666, 3.395, 17.38], [3.084, 5.617, 14.31], [3.133, 1.894, 14.359], [8.615, 9.706, 19.761], [9.695, 7.546, 17.909], [7.384, 3.594, 16.267]]}, "run_times": ["melt and quench of 2 cells with the learned potential PET-MAD, 64 runs (169 atoms): 3,264 to 5,570 s each on 4 vCPUs (AMD EPYC, Intel Xeon).", "r²SCAN relaxation, 126 runs (169 atoms): 157 to 1,310 s each on 16 vCPUs (AMD EPYC, Intel Xeon).", "HSE06 single point, 3 runs (169 atoms): 434 to 859 s each on 16 vCPUs (AMD EPYC, Intel Xeon)."]}